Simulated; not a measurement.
{"formula": "C12H12F4I2N2", "space_group": "P-1", "property": "orbital make-up of the electronic states", "method": {"name": "r²SCAN+rVV10, with Löwdin's projections of the states", "program": "our DFT code", "known_error": "In our tests on 61 crystals, our DFT code and VASP agreed within 0.05 eV on a centre and 1 point on a share nine times in ten, but another choice of orbitals often changes a share by 10 to 60% of itself, and typically moves a centre by 0.1 eV, or by 0.3 for an early metal's d and 0.7 for a metal's p."}, "notes": ["Our DFT code projects the states on free atoms' orbitals, made orthogonal by Löwdin's method, and our own script averages over energy, so counts and shares are approximate.", "A shell's centre is the mean energy of the middle 80% of its filled states, over all its element's atoms, and its marks are the means around their 10% and 90% points. Its count includes its share of the bonds, so a formally empty shell has one too.", "Energies are from the valence-band top, and states are counted down to −12 eV. A shell may have gaps between its marks, so its centre is a mean and needn't be a level. Weight in a distant band can pull a mark far out, and the centre too.", "The shares of the highest filled and the lowest empty state are means over any states that are degenerate with them. Those within 0.3 eV can differ, since a flatter band nearby can outweigh that state.", "The rest of the states lies in shells that aren't named, such as most elements' outer s, or in no orbital, as between the atoms.", "These states are calculated without spin–orbit coupling, which would split I 5p.", "The remaining notes are on the crystal's structure and ground state.", "In a crystal of molecules, the gap in r²SCAN+rVV10 was typically 35 to 45% narrower than by G₀W₀ in our tests."], "caution": "Some of these results are doubtful; see the notes after them.", "structure": {"cell": {"a": 6.835, "b": 10.527, "c": 11.103, "alpha": 106.59, "beta": 93.47, "gamma": 104.91}, "sites": [["C", "2i", 0.0272, 0.2966, 0.2598], ["C", "2i", 0.0317, 0.6909, 0.2589], ["C", "2i", 0.0767, 0.7189, 0.1475], ["C", "2i", 0.176, 0.1373, 0.1251], ["C", "2i", 0.1881, 0.7447, 0.3608], ["C", "2i", 0.2249, 0.4154, 0.2737], ["C", "2i", 0.22, 0.1757, 0.3498], ["C", "2i", 0.2686, 0.7985, 0.1394], ["C", "2i", 0.378, 0.2537, 0.1431], ["C", "2i", 0.3812, 0.822, 0.3521], ["C", "2i", 0.4163, 0.2972, 0.3678], ["C", "2i", 0.4254, 0.8517, 0.2412], ["H", "2i", 0.0472, 0.6843, 0.6555], ["H", "2i", 0.069, 0.1316, 0.0455], ["H", "2i", 0.0818, 0.7154, 0.8214], ["H", "2i", 0.1424, 0.1913, 0.4336], ["H", "2i", 0.219, 0.4628, 0.1985], ["H", "2i", 0.205, 0.0369, 0.1077], ["H", "2i", 0.2496, 0.4959, 0.3652], ["H", "2i", 0.2555, 0.0771, 0.332], ["H", "2i", 0.3794, 0.3023, 0.0683], ["H", "2i", 0.4341, 0.3768, 0.4593], ["H", "2i", 0.4471, 0.7384, 0.6365], ["H", "2i", 0.4899, 0.7863, 0.8576], ["N", "2i", 0.0778, 0.1652, 0.2402], ["N", "2i", 0.4025, 0.3605, 0.2665], ["I", "2i", 0.2539, 0.4441, 0.7315], ["I", "2i", 0.2827, 0.0197, 0.7675], ["F", "2i", 0.0652, 0.3321, 0.9565], ["F", "2i", 0.157, 0.7182, 0.4706], ["F", "2i", 0.2991, 0.8244, 0.0292], ["F", "2i", 0.4743, 0.1331, 0.5462]], "relaxed_in": "r²SCAN+rVV10", "starting_structure": "a measured one from the Crystallography Open Database"}, "values": {"filled_shells": {"C 2p": {"electrons_per_atom": 2.7, "centre_eV": -5.82, "lower_mark_eV": -10.2, "upper_mark_eV": -2.0}, "H 1s": {"electrons_per_atom": 0.7, "centre_eV": -5.89, "lower_mark_eV": -11.1, "upper_mark_eV": -3.0}, "N 2p": {"electrons_per_atom": 3.5, "centre_eV": -4.9, "lower_mark_eV": -10.9, "upper_mark_eV": -0.5}, "I 5p": {"electrons_per_atom": 4.8, "centre_eV": -2.09, "lower_mark_eV": -5.0, "upper_mark_eV": -1.0}, "F 2p": {"electrons_per_atom": 5.2, "centre_eV": -6.86, "lower_mark_eV": -10.0, "upper_mark_eV": -4.1}}, "shares_within_0.3_eV_of_the_valence_band_top_percent": {"N 2p": 47, "C 2p": 31, "H 1s": 7, "I 5p": 1, "F 2p": 1, "the rest": 13}, "shares_within_0.3_eV_of_the_conduction_band_bottom_percent": {"I 5p": 28, "C 2p": 28, "F 2p": 7, "H 1s": 5, "N 2p": 2, "the rest": 30}, "shares_of_the_highest_filled_state_percent": {"N 2p": 47, "C 2p": 33, "H 1s": 6, "I 5p": 1, "the rest": 13}, "shares_of_the_lowest_empty_state_percent": {"I 5p": 28, "C 2p": 21, "H 1s": 8, "F 2p": 8, "N 2p": 1, "the rest": 35}}, "ground_state": {"method": "r²SCAN+rVV10", "program": "our DFT code", "energy_above_hull_meV_per_atom": 366, "magnetic_order": "none"}, "notes_on_the_results": {"notes": ["What a shell has below the lowest energy that is counted, as in the 2s bands of N, O and F, is left out, so its count can be short. That limit may run through a band here, so the marks and centres of C 2p, H 1s, N 2p and F 2p may depend on it."]}, "run_times": {"this_property": ["Our DFT code, r²SCAN+rVV10 single point with density of states (64 atoms, 36 k-points, 324-point k-mesh for the density of states): 3.9 min on 16 vCPUs (Intel Xeon)."]}}